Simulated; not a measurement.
{"formula": "RuSbS", "space_group": "P2_1/c", "property": "Raman spectrum", "method": {"name": "harmonic modes at Γ, from force constants, Born charges and Raman tensors by perturbation theory in r²SCAN, with Placzek's formula for a powder's areas at 532 nm and 300 K, off resonance", "program": "The DFT code, with our own scripts for the modes, their symmetries and their areas", "known_error": "In our tests on 40 insulators, half of 110 measured Raman lines were met within 1.4%, and nine in ten within 7%; the line of largest area was the one that is measured strongest in 8 of 10 crystals (whose spectra we took from memory), and no efficiency was set against a measured one."}, "notes": ["Strongest means of largest area. Widths aren't calculated, and a narrow line may stand taller.", "Only a few kinds of bond are examined in naming a mode's motion, so it may also stretch others.", "The values leave out spin–orbit coupling."], "caution": "Some of these results are doubtful; see the notes after them.", "structure": {"cell": {"a": 6.221, "b": 6.158, "c": 6.232, "beta": 111.59}, "sites": [["Ru", "4e", 0.204, 0.0124, 0.1974], ["Sb", "4e", 0.3506, 0.6287, 0.1291], ["S", "4e", 0.1471, 0.1321, 0.8204]], "relaxed_in": "r²SCAN", "starting_structure": "a calculated one from the Materials Project"}, "values": {"lines_allowed_by_symmetry": 18, "strongest_line_cm-1": 299, "strongest_line_percent_of_area": 25, "strongest_line_efficiency_1e-9_per_cm_per_sr": 8800, "total_efficiency_1e-9_per_cm_per_sr": 35000, "lines": [{"frequency_cm-1": 109, "symmetry": "Ag", "area_percent_of_strongest": 2, "kinetic_energy_and_motion": "Sb 84%"}, {"frequency_cm-1": 115, "symmetry": "Bg", "area_percent_of_strongest": 8, "kinetic_energy_and_motion": "Sb 78%"}, {"frequency_cm-1": 140, "symmetry": "Ag", "area_percent_of_strongest": 34, "kinetic_energy_and_motion": "Sb 71%, Ru 27%"}, {"frequency_cm-1": 142, "symmetry": "Bg", "area_percent_of_strongest": 1, "kinetic_energy_and_motion": "Sb 66%, Ru 29%"}, {"frequency_cm-1": 163, "symmetry": "Ag", "area_percent_of_strongest": 4, "kinetic_energy_and_motion": "Sb 88%"}, {"frequency_cm-1": 166, "symmetry": "Bg", "area_percent_of_strongest": 6, "kinetic_energy_and_motion": "Sb 79%, Ru 18%"}, {"frequency_cm-1": 206, "symmetry": "Ag", "area_percent_of_strongest": 10, "kinetic_energy_and_motion": "Ru 60%, Sb 22%, S 18%"}, {"frequency_cm-1": 210, "symmetry": "Bg", "area_percent_of_strongest": 6, "kinetic_energy_and_motion": "Ru 57%, Sb 31%"}, {"frequency_cm-1": 212, "symmetry": "Ag", "area_percent_of_strongest": 29, "kinetic_energy_and_motion": "Ru 70%, Sb 28%"}, {"frequency_cm-1": 222, "symmetry": "Bg", "area_percent_of_strongest": 3, "kinetic_energy_and_motion": "Ru 68%, Sb 30%"}, {"frequency_cm-1": 260, "symmetry": "Ag", "area_percent_of_strongest": 22, "kinetic_energy_and_motion": "Ru 86%"}, {"frequency_cm-1": 260, "symmetry": "Bg", "area_percent_of_strongest": 13, "kinetic_energy_and_motion": "Ru 90%"}, {"frequency_cm-1": 299, "symmetry": "Ag", "area_percent_of_strongest": 100, "kinetic_energy_and_motion": "S 71%, Ru 28%; stretches Ru–S"}, {"frequency_cm-1": 303, "symmetry": "Bg", "area_percent_of_strongest": 68, "kinetic_energy_and_motion": "S 79%, Ru 20%; stretches Ru–S"}, {"frequency_cm-1": 311, "symmetry": "Ag", "area_percent_of_strongest": 44, "kinetic_energy_and_motion": "S 91%"}, {"frequency_cm-1": 345, "symmetry": "Bg", "area_percent_of_strongest": 2, "kinetic_energy_and_motion": "S 91%"}, {"frequency_cm-1": 368, "symmetry": "Ag", "area_percent_of_strongest": 34, "kinetic_energy_and_motion": "S 97%; stretches Ru–S"}, {"frequency_cm-1": 409, "symmetry": "Bg", "area_percent_of_strongest": 9, "kinetic_energy_and_motion": "S 96%; stretches Ru–S"}], "optical_modes_by_where_symmetry_allows_them": {"Raman": "9Ag + 9Bg", "infrared": "8Au + 7Bu"}, "mean_electronic_permittivity": 18.29}, "ground_state": {"method": "r²SCAN", "program": "dft", "energy_above_hull_meV_per_atom": 0, "magnetic_order": "none"}, "notes_on_the_results": {"notes": ["The line at 303 cm⁻¹ is 68% as strong as the strongest, so the calculation's error could make them change places.", "In the vibration at 299 cm⁻¹, with the largest move of an atom taken as 0.1 Å, the first-order changes of length include −0.06 to +0.09 Å for Ru–S (2.32 to 2.39 Å long, and changing most at 2.36), −0.02 Å for Sb–S (2.59 Å long) and −0.04 to 0.00 Å for Ru–Sb (2.62 to 2.67 Å long, and changing most at 2.65).", "With a least direct gap of only 1.26 eV in r²SCAN, the Raman strengths are rough, and in our test a gap of 1.2 eV gave ZnO the wrong strongest line. They grow fast as a gap narrows, so any error in the gap shows in them, and a laser of 2.33 eV that is near the real gap, or above it, gives other strengths, by resonance.", "A separate calculation of its harmonic spectrum, by frozen waves, found no imaginary mode at its own wavevectors.", "The remaining notes are on the crystal's structure and ground state.", "Without spin–orbit coupling, a narrow gap in r²SCAN of a compound of Sb, Te, Hg or Tl can be too wide as well as too narrow."]}, "run_times": {"this_property": ["r²SCAN DFPT Γ-point phonons, permittivity and Born charges with their ground state (12 atoms, 5×5×5 k-mesh, further k-points of its own for the field's response): 84 s on 16 vCPUs (AMD EPYC).", "r²SCAN DFPT Raman tensors and χ⁽²⁾ with their ground state (12 atoms, 4×4×4 k-mesh, 6×6×6 k-mesh for the density and further k-points of its own for the field's response): 7.8 min on 16 vCPUs (AMD EPYC).", "Together these used 2.5 vCPU-hours."]}}